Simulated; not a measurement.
{"film": "amorphous In–Ga–Zn oxide (In:Ga:Zn = 3:1:2)", "defect": "one added H", "method": "Plane-wave PAW DFT in VASP 6.6.1, with the potentials In_d, Ga_d_GW, Zn, O and H, at 450 eV, in a periodic amorphous cell of about 72 metal atoms, made self-consistent at the one k-point (¼, ¼, ¼). Each run begins with a rough one in PBEsol, which in a charged cell gives a BRMIX warning, as it starts from neutral atoms. Every run is a single point at a structure that r²SCAN relaxed in our DFT code, in a cell that a learned potential had quenched. A defect's structure is a minimum from a search about one site. It needn't be the lowest there, nor its charge the stable one. The cell has one defect for about 100 O, and a uniform background cancels any charge. Its O are matched to the perfect film's by the least movement, which also names any vacant site, and a distance from the defect is from the nearest of that site and its H. r²SCAN and LAK are meta-GGAs, and HSE06 is a screened hybrid. A quadrupole coupling, as NMR sees it, is C_Q = eQV_zz/h, where V_zz is the largest principal value in size of the electric field gradient at the nucleus, with the atoms at rest and no spin. η is that tensor's asymmetry, from 0 to 1, and near 1 the sign of C_Q means little. Q is 2.85783 for ²H, −25.58 for ¹⁷O, 772 for ¹¹⁵In, 107 for ⁷¹Ga and 122 for ⁶⁷Zn, in mb (Pyykkö, Mol. Phys. 116, 1328, 2018), the last good to 8%. The cores are frozen, so their polarisation is left out. The atoms described are any H, any hydroxyl's O, the nearest metal to any H on metal and, where electrons are trapped, the nearby metal or pair of metals whose spheres gain most s electrons in r²SCAN. Beside an H, those must also match the metals that hold the electrons in our DFT code. If that leaves no O or no metal, the most changed one is added, which is that within 4 Å whose 1s level the defect moves most, up or down. In, Ga and Zn count as bonded to O within 2.65, 2.35 and 2.5 Å, and to H within 2.45, 2.2 and 2.25, and H to O within 1.3.", "film's_making": "The film is modelled by 7 cubic, periodic and stoichiometric cells of 168 atoms, with no surface and no hydrogen of their own. A learned potential cooled each from a melt, at 10 K/ps from 1,900 to 700 K, at no pressure. 1 more of this film's cells was dropped for beginning to crystallise. r²SCAN relaxed the cells to zero pressure, though a cube keeps a shear stress of about 1 GPa, and aged them: it put a vacancy (neutral, and +2) or a proton at each O, or a hydride beside each metal atom, relaxed, undid that and relaxed again, and kept any form that was over 0.04 eV lower with no O–O or metal–metal bond. A wider search can still find lower ones. A sputtered or ALD film isn't made so, and its structure may differ.", "known_errors": "Against PySCF's r²SCAN with all electrons in 11 small molecules, the gradients at In, Ga and Zn were on average 10 to 12% too small with the usual potentials, and 2 to 4% with semicore ones, which free the next s and p shells. With either they were about 4% too small at O, and 3% too large at H. In four cells of amorphous InGaZnO₄, semicore potentials raised In's by 10%, Ga's by 9% and Zn's by 4%. No value here is corrected for that. In five defects' cells with the usual potentials, a cutoff of 600 eV or four k-points moved an element's in r²SCAN by under 1% on average. No larger cell was tried, and no second code has repeated a film.", "lab_check": "Against seven measured couplings of Zn, Ga and O in crystalline oxides and hydroxides, r²SCAN's median miss was 20%, which misses our bar of 15%, LAK's 20% and HSE06's 18%. r²SCAN's were 20 to 26% too small at three Ga, 43% at the one Zn, and up to 17% too large at three O. With semicore potentials, which we tried afterwards, its median miss was 18%. We found none at In or H, or in a film.", "series": "Quadrupole couplings: added H atoms in amorphous In–Ga–Zn oxide (In:Ga:Zn = 3:1:2)", "cell": {"name": "cell 2, site 143", "atoms_with_no_defect": "In36 Ga12 Zn24 O96", "side_Å": 12.87, "film's_density_g/cm³": 6.19}, "charge": "+1", "hydrogen_is": "a hydroxyl", "atoms_within_4_Å_of_the_defect_or_described_below,_by_their_numbers_in_this_cell,_xyz_in_Å": "H 168: 0.00 0.00 0.00; O 118: -0.36 -0.88 0.24; O 143: -1.49 1.51 -0.42; O 94: 1.14 0.71 -1.76; Zn 49: 0.66 -1.88 -1.07; Zn 71: -0.79 0.90 -2.15; Zn 70: 0.82 -1.28 1.95; In 26: -2.59 -0.43 -0.11; In 32: -0.80 1.87 1.75; O 72: 1.10 2.49 0.77; O 151: 0.15 0.31 2.85; O 124: 2.53 -0.59 1.32; Zn 58: 2.56 1.40 1.41; O 109: -2.67 0.78 1.78; O 117: -2.39 -0.33 -2.33; In 29: 2.11 2.54 -1.18; O 135: -0.62 -2.49 -2.42; O 163: 2.45 -1.96 -1.72; Zn 66: 3.60 -1.40 -0.01; O 161: -2.99 -2.50 -0.40; O 113: 0.94 -3.80 -0.36; In 10: 2.53 -0.22 -3.01", "nuclei": [{"nucleus": "²H of atom 168", "is": "a hydroxyl's H", "neighbours_(and_how_many_O_each_metal_has)": "nearest O at 0.975 and 2.16 Å; its O has Zn at 1.94 Å (4 O), Zn at 2.11 Å (4 O), In at 2.30 Å (6 O)", "C_Q_MHz": {"r²SCAN": 0.265, "LAK": 0.265, "HSE06": 0.267}, "η": {"r²SCAN": 0.01, "LAK": 0.01, "HSE06": 0.01}}, {"nucleus": "¹⁷O of atom 118", "is": "a hydroxyl's O", "neighbours_(and_how_many_O_each_metal_has)": "Zn at 1.94 Å (4 O), Zn at 2.11 Å (4 O), In at 2.30 Å (6 O); H at 0.975 Å", "from_the_defect_Å": 0.98, "in_the_perfect_film": "Zn at 1.91 Å (4 O), Zn at 1.96 Å (4 O), In at 2.21 Å (6 O), In at 2.37 Å (6 O)", "moved_from_there_Å": 0.65, "in_the_perfect_film_in_r²SCAN": {"C_Q_MHz": -2.43, "η": 0.55}, "C_Q_MHz": {"r²SCAN": -5.32, "LAK": -5.73, "HSE06": -5.29}, "η": {"r²SCAN": 0.5, "LAK": 0.45, "HSE06": 0.52}}, {"nucleus": "¹¹⁵In of atom 29", "is": "the most changed metal within 4 Å", "neighbours": "O at 2.09, 2.12, 2.15, 2.20 and 2.32 Å; nearest metal Zn at 2.86 Å", "from_the_defect_Å": 3.5, "in_the_perfect_film": "O at 2.09, 2.13, 2.19, 2.23 and 2.31 Å; nearest metal Zn at 2.85 Å", "moved_from_there_Å": 0.04, "in_the_perfect_film_in_r²SCAN": {"C_Q_MHz": -207, "η": 0.62}, "C_Q_MHz": {"r²SCAN": -168, "LAK": -167, "HSE06": -179}, "η": {"r²SCAN": 0.2, "LAK": 0.2, "HSE06": 0.21}}], "other_atoms_within_4_Å": {"columns": "the atom (and its neighbours), its distance from the defect in Å, C_Q in MHz in the perfect film in r²SCAN, the same here in r²SCAN, LAK and HSE06, and η here in r²SCAN", "rows": ["O 143 (In3Zn) 2.16 -3.13 -2.66 -2.54 -2.84 0.96", "O 94 (In2Zn, was In2Zn2) 2.21 3.99 4.15 3.87 4.36 0.21", "Zn 49 (4 O) 2.26 -26.7 -21.0 -21.1 -21.6 0.91", "Zn 71 (4 O) 2.46 -14.7 16.9 17.3 17.1 0.33", "Zn 70 (4 O) 2.47 6.0 24.7 25.1 25.4 0.72", "In 26 (6 O) 2.62 137 -133 -132 -141 0.88", "In 32 (6 O) 2.68 -141 -106 -105 -112 0.19", "O 72 (In2Zn2) 2.83 3.45 3.23 3.05 3.40 0.34", "O 151 (InGaZn) 2.87 5.10 -5.19 -4.91 -5.43 0.91", "O 124 (InZn3) 2.92 2.05 2.22 2.10 2.23 0.11", "Zn 58 (4 O) 3.24 -14.0 -15.0 -15.2 -15.6 0.71", "O 109 (In4) 3.30 1.13 0.85 -0.94 0.83 0.96", "O 117 (In2GaZn) 3.35 1.93 2.28 2.19 2.38 0.55", "O 135 (InGaZn2) 3.52 -2.10 -2.62 -2.49 -2.76 0.95", "O 163 (InGaZn2) 3.58 -3.57 -3.14 -3.01 -3.31 0.20", "Zn 66 (5 O) 3.86 -26.9 -28.0 -28.4 -29.2 0.35", "O 161 (In3Zn) 3.92 2.34 2.29 2.17 2.37 0.49", "O 113 (In2GaZn, was In2Ga) 3.93 4.48 3.43 3.24 3.59 0.56", "In 10 (5 O) 3.94 212 208 207 219 0.76"]}, "run_times": ["r²SCAN ground state, with core levels and field gradients, in VASP, 2 runs (168 to 169 atoms): 549 to 560 s each on 16 vCPUs (AMD EPYC, Intel Xeon).", "LAK ground state, with core levels and field gradients, in VASP (169 atoms): 1,713 s on 16 vCPUs (Intel Xeon).", "HSE06 ground state, with core levels and field gradients, in VASP (169 atoms): 2,859 s on 16 vCPUs (AMD EPYC)."]}